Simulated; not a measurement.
{"formula": "C6H9AsO6", "space_group": "R3c", "property": "spin–orbit splittings at the band edges", "method": {"name": "r²SCAN with spin–orbit coupling", "program": "dft", "known_error": "In our tests on 11 semiconductors with no atom heavier than tellurium, r²SCAN's split-off energies were typically 5% under the measured ones (in Carrier and Wei, arXiv:cond-mat/0403409), while its gaps are usually too narrow, and its spin splittings have had only one test against measurement (Sakano et al., arXiv:1205.3005)."}, "notes": ["The bands, and so the gap, were made self-consistent with spin–orbit coupling, with no atom moved.", "Coordinates of k are in the reciprocal axes of the conventional cell.", "The remaining notes are on the crystal's structure and ground state.", "In a crystal of molecules, the gap in r²SCAN+rVV10 was typically 35 to 45% narrower than by G₀W₀ in our tests."], "structure": {"cell": {"a": 12.818, "c": 9.26}, "sites": [["C", "18b", -0.0016, 0.4506, 0], ["C", "18b", 0.1047, 0.2263, 0.4089], ["H", "18b", 0.0082, 0.4687, 0.884], ["H", "18b", -0.006, 0.3639, 0.0153], ["H", "18b", 0.1975, 0.415, 0.3745], ["As", "6a", 0, 0, 0.4827], ["O", "18b", 0.0104, 0.1226, 0.3658], ["O", "18b", 0.0549, 0.2254, 0.0042]], "relaxed_in": "r²SCAN+rVV10", "starting_structure": "a measured one from the Crystallography Open Database"}, "values": {"r²SCAN_gap_without_the_coupling_eV": 5.15, "r²SCAN_gap_with_the_coupling_eV": 5.13, "valence_top_at": "Γ", "conduction_bottom_at": "zone-boundary point k = (0.5, 0.5, 0)", "valence_spin_splitting_meV": 0, "valence_spin_splitting_coefficient_α_eV_Å": "under 0.05", "conduction_spin_splitting_meV": 0, "conduction_spin_splitting_coefficient_α_eV_Å": "under 0.05"}, "ground_state": {"method": "r²SCAN+rVV10", "program": "dft", "energy_above_hull_meV_per_atom": 145, "magnetic_order": "none"}, "notes_on_the_results": {"notes": ["Without the coupling, neither edge is a threefold level that lies clear of the other bands, so no split-off energy is given.", "Spins at the valence edge: the band's two branches lie within 1 meV of each other. Near Γ they have no splitting that is linear in k, or one with a coefficient under 0.05 eV Å.", "Spins at the conduction edge: the band's two branches lie within 1 meV of each other. Near the zone-boundary point k = (0.5, 0.5, 0) they have no splitting that is linear in k, or one with a coefficient under 0.05 eV Å. The fit gives about 0.041, which is too small to be resolved here.", "The remaining notes are on the crystal's structure and ground state.", "Its volume ends 9% smaller than in the measured structure from which it began. The calculation leaves out thermal and zero-point expansion."]}, "run_times": {"this_property": ["r²SCAN single point, 2 runs (44 atoms): 17 s (3×3×3 k-mesh) and 2.2 min (100 k-points) on 4 vCPUs (AMD EPYC).", "r²SCAN single point with band energies (44 atoms, 3×3×3 k-mesh, bands at 37 k-points): 3 s on one H100 GPU.", "r²SCAN single point with band energies, 2 runs (44 atoms, 3×3×3 k-mesh): 30 s (bands at 12 k-points) and 48 s (bands at 33 k-points) on 4 vCPUs (Intel Xeon 6975P-C).", "r²SCAN+SOC single point with band energies (44 atoms, 3×3×3 k-mesh, with a search for the band edges over many further k-points): 60 s on 16 vCPUs (AMD EPYC).", "Together these used 31 vCPU-minutes and 3 s of an H100."]}}